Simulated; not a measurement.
{"material": "amorphous SiO₂/largely crystalline HfO₂ with an oxide layer of Po, at 3.6×10¹⁴ cations/cm²", "family": "thinner and thicker dipole layers between amorphous silica and largely crystalline hafnia", "design": {"dopant": "Po", "codopant": null, "share": 50, "cations": 4}, "added_cations_1e14_per_cm2": {"Po": 3.63}, "method": "Learned potentials made this structure. NEP89 quenched the two films, and PET-MAD relaxed them, and then, with every mass set to 25 u, melted the middle of the stack at 5000 K, held it at 3200 K for 4.5 ps, cooled it to 1400 K in 9 ps and then to 100 K, and relaxed it. r²SCAN at 500 eV (PAW, Γ point, dipole correction) then relaxed it for up to 12 steps, towards 0.12 eV/Å. Atoms tagged 0 stayed where the potentials put them, and those tagged 2 moved as one body. The undoped stacks' and crystalline oxides' values were calculated beforehand in the DFT code, with the same PAW files. A threshold shift is the vacuum step of a blank, which is the same stack with a layer of HfO₂, less this stack's. The blank's layer has as many cations as this one. What HSE06 adds to the blank is taken from a blank with eight. No cell was tested for whether bonds still join the silica to the hafnia.", "check_against_measurements": "At this dose the method failed its check. With La, Al and Y, mean shifts from the blank were 0.165 V off, where predicting no shift gives 0.166, though the three came out in the measured order. From the stack with no layer, which wasn't the check's zero, they were 0.05 V off. The measured values were interpolated or scaled from other doses, and the other elements and quantities are unchecked at this one. No measured shift was compared for Po.", "limits": "There is no silicon channel, gate metal or fixed charge, and the layer was put at the interface by hand. The potentials have no explicit long-range electrostatics. PET-MAD's energies favour large dipoles more than r²SCAN's do, so it probably exaggerates differences between layers. The slab's free faces can set its gap. The melt's height is fixed by an assumed volume for each oxide, which the added thickness mostly repeats.", "note": "This is one small glass. Its step scatters from glass to glass by 0.6 to 1.2 V, depending on the layer, so only the mean of many is a prediction. A state's shares are as the DFT code divides it among the atoms, and another division would give other shares.", "zero_of_the_shifts": "The blank only adds HfO₂ to HfO₂, which should shift nothing, yet its vacuum step lies 0.21 ± 0.05 V from that of the stack with no layer, for an unknown cause. So the zero of these shifts is unsure by about that much, and those from the blank were mostly more negative than the measured ones.", "threshold_shift_of_all_cells_V": {"mean": -0.795, "standard_error": 0.072, "cells": 125, "mean_from_the_stack_with_no_layer": -0.567}, "r2SCAN": {"vacuum_step_hafnia_less_silica_eV": -0.692, "slab_gap_eV": 2.5, "highest_filled_state_shares": {"Si": 0.0, "O": 0.95, "Hf": 0.04, "Po": 0.0}, "lowest_empty_state_shares": {"Si": 0.02, "O": 0.47, "Hf": 0.03, "Po": 0.49}, "threshold_shift_V": -1.244, "largest_force_left_eV_per_angstrom": 0.071, "dopants": {"Po": {"effective_coordination_number": 3.67, "oxygen_bond_angstrom": 2.052, "share_of_its_oxygens_on_Si": 0.5, "share_of_its_oxygens_on_Hf": 0.43}}, "Si_O_Si_bridges": 42, "oxygens_on_one_Si": 12, "O_O_bonds": 0}, "structure_from_the_learned_potentials": {"cell_angstrom": [10.5, 10.5, 28.0], "elements": "Si O O O O Si Si O O O Si O Si O O Si Si O Si Si O O O O O O O Si O O Si O O O O O O O Si O Si Si O O Si O Si O O O O Si O O O O Si O O O Si O O Si O O Si O O Si Si Si O Hf Hf O O O O O O O O Hf O Hf O O O O O Hf O Hf O Hf O O O O O Hf Hf O O Hf Hf O O O O O Hf Hf O O O O Hf Hf O O O O Hf Hf O O O O Hf Hf O O Hf Hf O Hf Hf O O O Hf O O O O Po Po Po O Po O O O O", "tags": "000001011011011100101010101100101100001101100101011011011110000110100100221222121111112221212121122121112212111222111122122112111222222112212211111111111111", "positions_angstrom": [[2.89, 8.423, 5.754], [7.888, 6.806, 6.102], [8.286, 2.009, 7.081], [9.665, 8.575, 5.606], [4.387, 8.602, 5.179], [9.353, 2.755, 11.273], [6.776, 9.222, 8.636], [4.287, 4.094, 9.226], [9.412, 3.68, 12.562], [8.072, 8.752, 7.772], [0.784, 10.485, 15.344], [10.113, 6.251, 10.479], [1.938, 3.24, 6.821], [7.237, 0.094, 9.372], [7.821, 5.61, 13.45], [8.877, 5.345, 9.901], [1.843, 8.073, 8.295], [3.144, 2.26, 6.342], [6.71, 5.835, 12.277], [1.388, 6.0, 6.296], [5.545, 2.254, 10.583], [4.971, 0.527, 5.589], [3.639, 0.844, 12.301], [1.742, 9.541, 5.397], [9.168, 3.755, 10.009], [8.966, 5.626, 8.29], [7.513, 5.61, 10.829], [8.803, 4.357, 13.901], [0.643, 9.047, 7.754], [0.4, 2.81, 6.517], [0.347, 0.695, 10.023], [2.182, 4.626, 6.058], [4.365, 9.263, 11.092], [8.153, 1.65, 11.363], [7.006, 9.18, 5.344], [5.868, 2.868, 6.033], [1.496, 6.551, 7.827], [10.315, 5.756, 5.998], [2.981, 10.185, 11.311], [6.298, 8.166, 9.745], [8.16, 8.385, 6.177], [8.056, 0.142, 10.781], [8.229, 3.217, 14.852], [10.125, 0.452, 6.126], [8.85, 5.644, 6.667], [2.683, 2.981, 10.923], [0.329, 9.528, 6.216], [1.754, 7.92, 9.908], [4.987, 1.571, 8.092], [0.229, 1.932, 11.068], [9.918, 0.804, 15.404], [9.874, 1.693, 7.098], [1.956, 0.211, 10.09], [7.064, 9.718, 11.74], [2.157, 7.042, 5.319], [6.885, 6.038, 16.936], [5.899, 8.648, 11.246], [1.939, 9.412, 12.221], [6.016, 7.334, 12.195], [5.635, 9.435, 7.509], [4.702, 1.822, 6.5], [6.578, 3.609, 8.395], [3.113, 8.473, 7.371], [1.17, 6.603, 10.731], [9.624, 10.166, 10.51], [1.97, 3.516, 8.406], [2.733, 4.045, 9.696], [10.328, 1.296, 8.583], [8.047, 4.34, 6.203], [5.341, 2.85, 9.082], [7.188, 3.207, 6.925], [5.518, 9.542, 5.895], [3.646, 2.174, 20.994], [0.146, 0.703, 22.387], [1.851, 7.774, 17.256], [7.142, 2.173, 20.998], [5.391, 4.661, 22.763], [5.397, 7.102, 22.814], [5.382, 0.763, 18.931], [5.398, 9.91, 22.76], [10.452, 3.446, 16.832], [1.349, 9.968, 16.783], [8.96, 5.95, 18.387], [5.244, 7.343, 17.451], [4.789, 2.295, 14.525], [0.064, 4.453, 18.648], [0.143, 4.701, 20.806], [0.14, 7.425, 21.001], [0.151, 9.952, 20.802], [1.584, 6.862, 15.344], [1.898, 9.908, 22.758], [4.654, 4.747, 15.007], [3.643, 4.702, 20.808], [3.782, 4.74, 18.71], [0.144, 2.176, 21.0], [7.195, 4.814, 18.638], [2.779, 4.464, 14.594], [3.644, 7.422, 21.004], [8.892, 4.661, 22.762], [3.708, 8.844, 16.994], [7.148, 7.421, 20.995], [5.571, 2.189, 17.534], [0.158, 10.081, 18.668], [0.923, 5.814, 17.416], [1.898, 1.849, 22.81], [3.647, 0.703, 22.385], [8.771, 2.077, 16.515], [8.89, 7.105, 22.821], [1.946, 8.638, 19.116], [0.687, 9.133, 14.411], [8.826, 9.045, 19.278], [3.65, 9.947, 20.803], [7.144, 5.955, 22.39], [8.892, 3.291, 21.289], [3.33, 6.468, 17.851], [1.961, 3.817, 19.108], [7.218, 3.358, 17.264], [6.993, 0.866, 16.873], [7.143, 0.705, 22.389], [8.894, 8.541, 21.286], [5.407, 3.437, 19.179], [1.892, 4.657, 22.762], [8.898, 9.914, 22.754], [5.476, 5.958, 18.95], [1.103, 4.848, 15.64], [1.893, 8.538, 21.286], [4.728, 6.572, 15.509], [8.858, 3.556, 19.231], [10.312, 8.284, 17.462], [5.392, 1.854, 22.816], [5.393, 3.293, 21.289], [5.397, 8.539, 21.287], [1.888, 7.1, 22.816], [7.144, 9.951, 20.805], [0.139, 5.953, 22.392], [7.18, 10.04, 18.599], [4.411, 3.935, 16.872], [1.895, 3.291, 21.286], [3.641, 5.953, 22.394], [9.216, 0.85, 18.151], [8.892, 1.854, 22.816], [7.145, 4.699, 20.807], [3.515, 10.236, 18.648], [7.193, 8.553, 17.128], [1.285, 6.755, 12.354], [3.892, 1.092, 16.909], [1.863, 0.709, 19.006], [8.696, 7.174, 16.711], [2.231, 7.968, 13.678], [4.315, 2.795, 12.147], [2.17, 5.42, 10.279], [3.95, 0.518, 14.985], [5.488, 4.867, 12.857], [1.989, 0.975, 14.73], [5.453, 8.742, 19.047], [10.038, 5.146, 14.587]]}, "structure_after_r2SCAN": {"cell_angstrom": [10.5, 10.5, 28.0], "elements": "Si O O O O Si Si O O O Si O Si O O Si Si O Si Si O O O O O O O Si O O Si O O O O O O O Si O Si Si O O Si O Si O O O O Si O O O O Si O O O Si O O Si O O Si O O Si Si Si O Hf Hf O O O O O O O O Hf O Hf O O O O O Hf O Hf O Hf O O O O O Hf Hf O O Hf Hf O O O O O Hf Hf O O O O Hf Hf O O O O Hf Hf O O O O Hf Hf O O Hf Hf O Hf Hf O O O Hf O O O O Po Po Po O Po O O O O", "tags": "000001011011011100101010101100101100001101100101011011011110000110100100221222121111112221212121122121112212111222111122122112111222222112212211111111111111", "positions_angstrom": [[2.89, 8.423, 5.754], [7.888, 6.806, 6.102], [8.286, 2.009, 7.081], [9.665, 8.575, 5.606], [4.387, 8.602, 5.179], [9.436, 2.756, 11.255], [6.776, 9.222, 8.636], [4.288, 4.089, 9.209], [9.551, 3.717, 12.516], [8.072, 8.752, 7.772], [1.155, 10.571, 15.293], [10.18, 6.258, 10.476], [1.938, 3.24, 6.821], [7.251, 0.097, 9.364], [7.999, 5.651, 13.441], [8.954, 5.343, 9.893], [1.843, 8.073, 8.295], [3.144, 2.26, 6.342], [6.863, 5.846, 12.282], [1.388, 6.0, 6.296], [5.582, 2.319, 10.6], [4.971, 0.527, 5.589], [3.787, 0.866, 12.155], [1.742, 9.541, 5.397], [9.251, 3.752, 9.987], [8.966, 5.626, 8.29], [7.609, 5.622, 10.818], [9.046, 4.441, 13.876], [0.643, 9.047, 7.754], [0.4, 2.81, 6.517], [0.392, 0.682, 9.999], [2.182, 4.626, 6.058], [4.39, 9.195, 11.127], [8.219, 1.663, 11.342], [7.006, 9.18, 5.344], [5.868, 2.868, 6.033], [1.496, 6.551, 7.827], [10.315, 5.756, 5.998], [3.041, 10.225, 11.238], [6.315, 8.158, 9.739], [8.16, 8.385, 6.177], [8.101, 0.152, 10.761], [8.522, 3.306, 14.859], [10.125, 0.452, 6.126], [8.85, 5.644, 6.667], [2.685, 3.043, 10.947], [0.329, 9.528, 6.216], [1.782, 7.946, 9.902], [4.987, 1.571, 8.092], [0.295, 1.905, 11.06], [10.358, 0.99, 15.36], [9.874, 1.693, 7.098], [2.016, 0.234, 9.995], [7.115, 9.719, 11.714], [2.157, 7.042, 5.319], [7.378, 6.171, 16.925], [5.952, 8.633, 11.25], [1.939, 9.524, 12.138], [6.127, 7.33, 12.206], [5.635, 9.435, 7.509], [4.702, 1.822, 6.5], [6.578, 3.609, 8.395], [3.113, 8.473, 7.371], [1.228, 6.629, 10.736], [9.662, 10.158, 10.487], [1.97, 3.516, 8.406], [2.739, 4.056, 9.694], [10.328, 1.296, 8.583], [8.047, 4.34, 6.203], [5.349, 2.852, 9.089], [7.188, 3.207, 6.925], [5.518, 9.542, 5.895], [4.129, 2.295, 20.952], [0.628, 0.825, 22.345], [2.326, 7.871, 17.203], [7.624, 2.295, 20.956], [5.873, 4.782, 22.722], [5.879, 7.223, 22.772], [5.856, 0.88, 18.909], [5.88, 10.032, 22.718], [10.844, 3.592, 16.777], [1.774, 10.065, 16.705], [9.438, 6.08, 18.391], [5.72, 7.434, 17.403], [5.061, 2.314, 14.367], [0.53, 4.579, 18.622], [0.625, 4.823, 20.764], [0.623, 7.546, 20.959], [0.633, 10.074, 20.76], [1.948, 6.983, 15.259], [2.381, 10.029, 22.716], [4.976, 4.78, 14.959], [4.126, 4.823, 20.766], [4.236, 4.851, 18.673], [0.626, 2.297, 20.958], [7.664, 4.943, 18.622], [3.083, 4.515, 14.564], [4.126, 7.544, 20.962], [9.374, 4.782, 22.72], [4.174, 8.978, 16.9], [7.63, 7.542, 20.953], [6.023, 2.302, 17.528], [0.629, 10.181, 18.629], [1.374, 5.918, 17.346], [2.38, 1.971, 22.768], [4.129, 0.825, 22.343], [9.186, 2.196, 16.51], [9.372, 7.227, 22.779], [2.432, 8.754, 19.048], [0.874, 9.204, 14.406], [9.292, 9.141, 19.224], [4.132, 10.069, 20.761], [7.627, 6.076, 22.349], [9.375, 3.412, 21.247], [3.793, 6.582, 17.806], [2.426, 3.946, 19.062], [7.666, 3.467, 17.282], [7.42, 0.982, 16.816], [7.625, 0.827, 22.347], [9.376, 8.662, 21.244], [5.861, 3.572, 19.141], [2.374, 4.779, 22.72], [9.38, 10.035, 22.712], [5.927, 6.078, 18.904], [1.409, 4.977, 15.558], [2.376, 8.66, 21.244], [5.151, 6.59, 15.462], [9.342, 3.663, 19.178], [10.799, 8.371, 17.452], [5.874, 1.975, 22.774], [5.875, 3.414, 21.247], [5.879, 8.66, 21.245], [2.37, 7.221, 22.774], [7.627, 10.072, 20.764], [0.622, 6.075, 22.35], [7.664, 10.151, 18.558], [4.847, 3.997, 16.828], [2.377, 3.413, 21.244], [4.123, 6.074, 22.352], [9.649, 0.93, 18.102], [9.374, 1.975, 22.774], [7.627, 4.82, 20.765], [3.99, 10.34, 18.635], [7.686, 8.684, 17.067], [1.392, 6.828, 12.349], [4.314, 1.228, 16.874], [2.34, 0.812, 18.941], [9.18, 7.302, 16.724], [2.368, 8.11, 13.559], [4.328, 2.818, 12.142], [2.229, 5.46, 10.259], [4.361, 0.54, 15.03], [5.684, 4.831, 12.831], [2.428, 0.92, 14.608], [5.924, 8.852, 18.975], [10.308, 5.246, 14.503]]}, "run_times": ["melt and quench of 2 cells with the learned potential PET-MAD, 64 runs (156 atoms): 1,996 to 5,693 s each on 4 vCPUs (AMD EPYC, Intel Xeon).", "r²SCAN relaxation, 128 runs (156 atoms): 351 to 2,498 s each on 16 vCPUs (AMD EPYC, Intel Xeon).", "HSE06 single point, 4 runs (156 atoms): 860 to 1,402 s each on 16 vCPUs (AMD EPYC, Intel Xeon)."]}